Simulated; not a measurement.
{"formula": "Be2C", "space_group": "Fm-3m", "property": "the elastic constants, and the bulk, shear and Young's moduli, in a hybrid", "method": {"name": "small strains in a hybrid, starting from the crystal as relaxed in r²SCANh", "program": "dft", "run_in": "r²SCANh", "as_run": ["The DFT code strained the relaxed crystal in r²SCANh. Its stresses are corrected for a coarse k-mesh by runs of r²SCAN."], "in_general": "The crystal is strained slightly along each independent direction, in the hybrid that relaxed it and its own magnetic order. Each cell's atoms are relaxed on a coarse k-mesh, and r²SCAN's change of stress on a fine one corrects for that, except in a magnetic or correlated insulator, or where a strain nearly closes r²SCAN's gap. The moduli are Hill's means at 0 K. The DFT code relaxes the crystal and each strained cell's atoms, and gives the stresses. Our own scripts combine them and fit the constants."}, "notes": ["The DFT code strained the relaxed crystal in r²SCANh. Its stresses are corrected for a coarse k-mesh by runs of r²SCAN."], "values": {"bulk_modulus_in_GPa": 210, "shear_modulus_in_GPa": 248, "Young's_modulus_in_GPa": 534}, "structure": {"cell": {"a": 4.314}, "sites": [["Be", "8c", 0.25, 0.25, 0.25], ["C", "4a", 0, 0, 0]], "relaxed_in": "r²SCANh", "starting_structure": "a measured one from the Crystallography Open Database"}, "notes_on_the_results": {"notes": ["Elastic constants in GPa (atoms relaxed under strains of about 1%): C₁₁ = 617, C₁₂ = 7.0, C₄₄ = 216.", "A polycrystal, by Hill's mean: bulk modulus 210 GPa, shear modulus 248 GPa, Young's modulus 534 GPa, Poisson's ratio 0.08.", "Held at the hybrid's lattice and not its own, and with its atoms relaxed, r²SCAN gives a bulk modulus of 210 GPa and a shear modulus of 246 GPa."]}, "run_times": {"this_calculation": ["r²SCAN relaxation in a fixed cell for the elastic constants, 3 runs (3 atoms, 10×10×10 k-mesh): from 2 s (1 step) to 5 s (3 steps) on 4 vCPUs (Intel Xeon), summing to 12 s.", "r²SCANh relaxation in a fixed cell for the elastic constants, 2 runs (3 atoms, 6×6×6 k-mesh, 1 step): 4 to 22 s each on 16 vCPUs (Intel Xeon).", "r²SCAN single point for the elastic constants, 4 runs (3 atoms): from 1 s (6×6×6 k-mesh) to 2 s (10×10×10 k-mesh) on 4 vCPUs (Intel Xeon), summing to 6 s.", "Together these used 8.1 vCPU-minutes."]}}